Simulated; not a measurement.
{"material": "amorphous HfAl₂O₅", "defect": "Fe in place of Al", "method": "These results are calculated by density functional theory, in the hybrid HSE06 unless a key names another functional. The film is modelled by 6 periodic cells, with no surface, which were chosen from 8 for a low energy and a wide gap. First the learned potential PET-MAD-S 1.6 quenched them from the melt at about 70 K/ps, with springs to keep hot anions from pairing. r²SCAN then aged each by keeping whichever of over 100 local disturbances lowered it, and r²SCAN+rVV10 relaxed it to zero stress. Plain r²SCAN then relaxed its atoms once more. Each site is a random Al atom of a cell. The film only relaxes about the defect, and isn't melted or annealed with it, so an impurity that was there during growth may be bonded otherwise. Our plane-wave PAW DFT code relaxed each charge at fixed volume and spin, first in r²SCAN (500 eV) from distorted starts and from the neighbouring charges' structures, and then in HSE06 (450 eV) from the best of those, at the k-point (¼, ¼, ¼), with Γ too for the band edges. Spin–orbit coupling and zero-point motion are left out. Charged cells have Kumagai and Oba's correction, and vertical levels that of Gake et al., both in our own code, with the film's dielectric constants from perturbation theory in r²SCAN, at Γ in one to three of its cells.", "known_error": "In our tests, mostly on vacancies, H and main-group guests in oxides and nitrides, a site's thermodynamic level in HSE06 moved by 0.05 eV in VASP at the same structures (root mean square), by 0.2 in a cell four times as large, and by 0.2 with 60% more starts, which moved a mean of six sites by 0.1. Most hardly moved, and a few by 1 eV or more. Those starts moved HSE06's vertical levels by 0.4 eV, and formation energies in both HSE06 and r²SCAN by 0.2, apart from two sites in Si₃N₄. Where we compared them, HSE06's gaps of such cells lay from about 1.5 eV under measured ones (SiO₂ and AlN) to about 1 over (Nb₂O₅), so whether a level near an edge is in a real film's gap isn't settled.", "check_against_measurements": "In HSE06, eleven vertical levels in amorphous oxides were 0.9 eV from measured absorption, photoemission and detrapping energies (root mean square), which misses our bar of 0.6, though an absorption also has the attraction that these leave out. The error in a change was 1.2 eV, against 2.1 for predicting none. HSE06's thermodynamic levels in two silicate glasses failed against redox potentials in melts: under 80% of pairs were in order, and changes were worse than predicting none. A melt compensates each charge and these cells don't, and the errors follow the defect's charge, by about 1 eV for each unit.", "definitions": "A level is the Fermi level at which two relaxed charges are equal in energy, whatever barrier lies between them. A vertical level keeps the atoms of its first charge, and has no attraction between electron and hole. Each method's edges are its own highest filled and lowest empty levels of the same cell with nothing added. They can be tail states, and they and the film's own traps can lie on the miscoordinated atoms that a fast quench leaves. U is the level at which a charge gains an electron less that at which it loses one. It is given only at sites where every carrier is on or beside the defect, and the spin on the Fe changes in both steps with no bond between anions made or broken, so its mean needn't be the difference of the mean levels. A carrier counts as spread if under about half of it lies in a sphere of 15 atoms' volume. So small a cell can't hold a shallow, hydrogen-like state. A state with no unpaired electron is spin-restricted. Each method has its own state of each charge, which is the lowest that it found, except that one with a spread carrier has to be 0.7 eV lower to count, and one with a carrier trapped elsewhere 0.5 eV. Charges that weren't tried can be lower, as the film itself can trap further carriers. A bond is any contact within 0.45 Å of the covalent radii's sum that no third atom bridges at over 80°. Formation energies have the Fermi level at the method's own valence edge, and exchange atoms with bcc Fe and fcc Al. They leave out what the glass itself gained, where undoing the defect shows a gain. If the Fe held all the change, its formal valence would be the charge plus 3. An atom's spin or share is that in its Voronoi cell.", "charges_tried": ["+1", "0", "−1", "−2"], "site": "1 of 6", "place_angstrom": [9.41, 4.62, 0.32], "bonds_of_the_Al_that_was_there_in_r2scan": "O at 1.73, O at 1.76, O at 1.77, O at 1.93, O at 2.06 Å", "the_host_cells_atoms_by_number_of_bonds_in_r2scan": {"Al": {"4": 7, "5": 19, "6": 2}, "Hf": {"5": 1, "6": 4, "7": 8, "8": 1}, "O": {"2": 2, "3": 48, "4": 20}}, "structure_before_relaxing_made_from_the_r2scan_host": {"lattice_angstrom": [[10.701, 0.429, -0.087], [0.432, 10.55, 0.058], [-0.091, 0.06, 11.03]], "positions_angstrom": {"Al1": [8.18, 1.33, 3.96], "Al2": [1.84, 8.14, 5.42], "Al3": [6.03, 7.65, 1.26], "Al4": [7.5, 6.1, 3.25], "Al5": [4.05, 1.26, 1.24], "Al6": [1.04, 1.0, 4.58], "Al7": [5.02, 3.07, 10.17], "Al8": [5.67, 1.06, 7.17], "Al9": [3.54, 5.79, 11.49], "Al10": [4.93, 4.91, 3.36], "Al11": [7.87, 7.43, 9.69], "Al12": [9.04, 1.75, 6.68], "Al13": [6.92, 3.25, 7.72], "Al14": [5.75, 8.58, 8.24], "Al15": [3.57, 0.97, 8.9], "Al16": [7.53, 7.32, 6.59], "Al17": [1.52, 2.68, 6.97], "Al18": [4.56, 9.72, 5.93], "Al19": [3.55, 9.8, 3.42], "Al20": [8.38, 9.15, 2.15], "Al21": [6.75, 5.09, 10.49], "Al22": [5.56, 7.41, 4.66], "Al23": [1.27, 4.99, 5.55], "Al24": [7.17, 3.0, 2.05], "Al25": [10.53, 2.21, 2.16], "Al26": [9.54, 9.46, 4.95], "Al27": [5.02, 1.67, 4.08], "Hf28": [1.59, 10.29, 7.63], "Hf29": [3.28, 8.94, -0.15], "Hf30": [6.68, 10.73, 10.71], "Hf31": [8.6, 4.65, 5.59], "Hf32": [10.26, 10.85, 10.45], "Hf33": [10.01, 4.77, 8.39], "Hf34": [0.98, 8.99, 2.26], "Hf35": [10.34, 6.63, 2.71], "Hf36": [1.98, 3.88, 2.41], "Hf37": [4.54, 4.37, 6.23], "Hf38": [2.85, 7.07, 8.22], "Hf39": [10.35, 7.93, 7.48], "Hf40": [1.39, 2.87, 10.62], "Hf41": [0.49, 6.99, 10.68], "O42": [7.77, 4.12, 0.75], "O43": [2.21, -0.12, 9.38], "O44": [5.91, 6.91, 2.87], "O45": [2.28, 8.47, 3.8], "O46": [3.92, 5.57, 7.66], "O47": [8.78, 2.19, 2.43], "O48": [4.36, 7.45, 0.81], "O49": [1.09, 3.23, 8.57], "O50": [11.25, 6.41, 8.71], "O51": [6.91, 9.18, 9.52], "O52": [6.84, 9.27, 1.28], "O53": [7.34, 1.5, 7.35], "O54": [7.25, 6.62, 4.98], "O55": [9.96, 6.26, 0.68], "O56": [0.4, 1.39, 6.24], "O57": [4.9, 4.82, 10.82], "O58": [1.22, 8.4, 8.51], "O59": [2.63, 2.28, 1.32], "O60": [0.47, 9.01, 6.15], "O61": [5.11, 2.75, 7.21], "O62": [5.61, 2.14, 0.77], "O63": [2.95, 10.68, 4.95], "O64": [8.56, 2.8, 5.08], "O65": [6.7, 4.52, 6.45], "O66": [4.15, 0.7, 2.89], "O67": [4.6, 5.9, 4.83], "O68": [1.1, 2.42, 3.57], "O69": [1.18, 7.02, 1.69], "O70": [2.02, 4.62, 0.33], "O71": [8.42, 10.05, 3.61], "O72": [3.07, 8.68, 6.64], "O73": [6.48, 3.74, 9.33], "O74": [4.26, 8.16, 9.1], "O75": [5.04, 10.22, 7.71], "O76": [9.79, 9.53, 1.17], "O77": [8.03, 0.95, 10.65], "O78": [5.19, 0.65, 5.5], "O79": [3.66, 5.06, 2.17], "O80": [6.91, 6.78, 0.01], "O81": [4.58, 10.53, 11.15], "O82": [8.78, 3.42, 7.53], "O83": [1.17, 5.21, 3.82], "O84": [10.11, 3.74, 10.13], "O85": [3.32, 2.5, 9.88], "O86": [9.06, 6.25, 7.04], "O87": [5.36, 1.34, 9.22], "O88": [10.69, 4.52, 6.23], "O89": [0.11, 0.19, 3.27], "O90": [10.96, 1.52, 0.46], "O91": [6.58, 1.87, 3.36], "O92": [1.4, 6.61, 6.29], "O93": [8.47, 5.59, 9.7], "O94": [8.94, 0.54, 5.42], "O95": [8.76, 8.59, 6.32], "O96": [2.52, 6.86, 10.29], "O97": [2.85, 9.69, 1.76], "O98": [2.57, 1.3, 7.43], "O99": [10.47, 8.35, 3.78], "O100": [6.9, 7.16, 8.23], "O101": [4.43, 3.36, 4.22], "O102": [6.62, 4.52, 2.99], "O103": [9.51, 8.24, 9.44], "O104": [2.5, 3.84, 6.05], "O105": [8.4, 7.4, 2.43], "O106": [5.84, 8.25, 6.37], "O107": [10.1, 0.73, 8.36], "O108": [1.08, 8.97, 11.05], "O109": [10.76, 3.94, 1.51], "O110": [9.09, 5.32, 3.73], "O111": [4.79, 8.92, 4.29], "Fe112": [9.41, 4.62, 0.32]}}, "gap_in_hse06_ev": 5.98, "gap_in_r2scan_ev": 4.72, "levels": [{"charges": "+1/0", "above_valence_edge_in_hse06_ev": 1.09, "below_conduction_edge_in_hse06_ev": 4.89, "above_valence_edge_in_r2scan_ev": 0.86}, {"charges": "0/−1", "above_valence_edge_in_hse06_ev": 3.74, "below_conduction_edge_in_hse06_ev": 2.24, "above_valence_edge_in_r2scan_ev": 3.06}, {"charges": "−1/−2", "above_valence_edge_in_hse06_ev": 5.53, "below_conduction_edge_in_hse06_ev": 0.45, "above_valence_edge_in_r2scan_ev": 4.22}], "vertical_levels": [{"from_charge": "+1", "to_charge": "0", "above_valence_edge_in_hse06_ev": 2.63, "below_conduction_edge_in_hse06_ev": 3.35}, {"from_charge": "0", "to_charge": "+1", "above_valence_edge_in_hse06_ev": -0.1, "below_conduction_edge_in_hse06_ev": 6.08, "notes_on_hse06": ["Here it lies within the valence band."]}, {"from_charge": "0", "to_charge": "−1", "above_valence_edge_in_hse06_ev": 4.88, "below_conduction_edge_in_hse06_ev": 1.1}, {"from_charge": "−1", "to_charge": "0", "above_valence_edge_in_hse06_ev": 2.55, "below_conduction_edge_in_hse06_ev": 3.43}, {"from_charge": "−2", "to_charge": "−1", "above_valence_edge_in_hse06_ev": 4.05, "below_conduction_edge_in_hse06_ev": 1.93}], "u_by_charge_in_hse06_ev": {"0": 2.64, "−1": 1.79}, "states_in_hse06": [{"charge": "+1", "unpaired_electrons": 4, "carriers": "on or beside the defect", "lowest_of_the_charges_tried_at_fermi_levels": "below 1.09 eV", "formation_energy_in_r2scan_ev": 3.55, "correction_included_in_hse06_ev": 0.22, "bonds_of_the_added_Fe": "O at 1.76, O at 1.81, O at 1.86, O at 1.89, O at 1.90 Å", "atoms_with_most_spin": [{"atom": "Fe112", "spin": 3.51}, {"atom": "O42", "spin": 0.2, "from_the_added_atom_angstrom": 1.9, "bonds": "Al at 1.80, Al at 1.82, Fe at 1.89 Å"}, {"atom": "O55", "spin": 0.13, "from_the_added_atom_angstrom": 1.8, "bonds": "Fe at 1.81, Hf at 2.07, Hf at 2.12 Å"}, {"atom": "O84", "spin": 0.12, "from_the_added_atom_angstrom": 1.8, "bonds": "Fe at 1.76, Hf at 2.07, Hf at 2.12 Å"}], "unpaired_electrons_tried_in_either_method": [0, 2, 4], "starts": {"HSE06": 1, "r²SCAN": 10}, "largest_force_ev_per_angstrom": 0.018, "relaxed_positions_of_atoms_that_moved_over_0.15_angstrom": {"Al11": [7.82, 7.6, 9.73]}}, {"charge": "0", "unpaired_electrons": 5, "carriers": "on or beside the defect", "lowest_of_the_charges_tried_at_fermi_levels": "above 1.09 eV and below 3.74 eV", "formation_energy_in_r2scan_ev": 4.41, "bonds_of_the_added_Fe": "O at 1.83, O at 1.85, O at 1.87, O at 2.02, O at 2.14 Å", "atoms_with_most_spin": [{"atom": "Fe112", "spin": 4.2}, {"atom": "O84", "spin": 0.2, "from_the_added_atom_angstrom": 1.8, "bonds": "Fe at 1.83, Hf at 2.03, Hf at 2.09 Å"}, {"atom": "O42", "spin": 0.17, "from_the_added_atom_angstrom": 1.9, "bonds": "Al at 1.79, Al at 1.82, Fe at 1.85 Å"}, {"atom": "O55", "spin": 0.14, "from_the_added_atom_angstrom": 1.9, "bonds": "Fe at 1.87, Hf at 2.03, Hf at 2.09 Å"}], "unpaired_electrons_tried_in_either_method": [1, 3, 5], "starts": {"HSE06": 2, "r²SCAN": 11}, "largest_force_ev_per_angstrom": 0.011, "relaxed_positions_of_atoms_that_moved_over_0.15_angstrom": {"O42": [7.61, 4.09, 0.73]}}, {"charge": "−1", "unpaired_electrons": 4, "carriers": "on or beside the defect", "lowest_of_the_charges_tried_at_fermi_levels": "above 3.74 eV and below 5.53 eV", "formation_energy_in_r2scan_ev": 7.48, "correction_included_in_hse06_ev": 0.04, "bonds_of_the_added_Fe": "O at 1.90, O at 1.93, O at 1.94, O at 2.13, O at 2.27 Å", "atoms_with_most_spin": [{"atom": "Fe112", "spin": 3.62}], "other_minima": [{"uncorrected_energy_over_this_in_hse06_ev": 0.12, "unpaired_electrons": 4}], "unpaired_electrons_tried_in_either_method": [0, 2, 4], "starts": {"HSE06": 2, "r²SCAN": 14}, "largest_force_ev_per_angstrom": 0.032, "relaxed_positions_of_atoms_that_moved_over_0.15_angstrom": {"Al24": [7.29, 3.1, 2.23], "Hf36": [2.15, 3.84, 2.49], "O42": [7.48, 4.06, 0.79], "O47": [8.89, 2.3, 2.52], "O62": [5.49, 2.01, 0.67], "O68": [1.21, 2.42, 3.68], "O102": [6.76, 4.54, 3.21], "O109": [11.01, 3.93, 1.58], "Fe112": [9.28, 4.58, 0.5]}}, {"charge": "−2", "unpaired_electrons": 3, "carriers": "on or beside the defect", "lowest_of_the_charges_tried_at_fermi_levels": "above 5.53 eV", "formation_energy_in_r2scan_ev": 11.69, "correction_included_in_hse06_ev": 0.29, "bonds_of_the_added_Fe": "O at 1.93, O at 1.94, O at 1.94, O at 2.28, O at 2.36 Å", "atoms_with_most_spin": [{"atom": "Fe112", "spin": 3.25}, {"atom": "Hf35", "spin": -0.21, "from_the_added_atom_angstrom": 2.7, "bonds": "O at 2.06, O at 2.08, O at 2.09, O at 2.15, O at 2.17, O at 2.30, O at 2.70 Å"}], "other_minima": [{"uncorrected_energy_over_this_in_hse06_ev": 0.1, "unpaired_electrons": 1}, {"uncorrected_energy_over_this_in_hse06_ev": 0.24, "unpaired_electrons": 3, "carriers": "some trapped elsewhere in the film"}, {"uncorrected_energy_over_this_in_hse06_ev": 0.27, "unpaired_electrons": 5, "carriers": "some trapped elsewhere in the film"}, {"uncorrected_energy_over_this_in_hse06_ev": 1.04, "unpaired_electrons": 1}], "unpaired_electrons_tried_in_either_method": [1, 3, 5], "starts": {"HSE06": 6, "r²SCAN": 14}, "largest_force_ev_per_angstrom": 0.017, "relaxed_positions_of_atoms_that_moved_over_0.15_angstrom": {"Al2": [1.62, 8.09, 5.29], "Al4": [7.75, 6.19, 3.34], "Al5": [3.97, 1.11, 1.2], "Al6": [1.16, 0.98, 4.67], "Al10": [5.18, 4.99, 3.37], "Al24": [7.5, 3.22, 2.34], "Al25": [10.76, 2.32, 2.31], "Hf32": [10.29, 11.01, 10.61], "Hf33": [9.93, 4.77, 8.57], "Hf35": [10.46, 6.22, 2.43], "Hf36": [2.35, 3.84, 2.57], "Hf40": [1.38, 2.99, 10.73], "Hf41": [0.5, 7.13, 10.58], "O42": [7.34, 4.05, 0.84], "O44": [6.09, 6.84, 2.85], "O47": [9.01, 2.28, 2.58], "O55": [10.03, 6.38, 0.42], "O57": [4.83, 4.82, 10.66], "O62": [5.42, 1.95, 0.6], "O68": [1.33, 2.42, 3.73], "O70": [2.2, 4.62, 0.48], "O79": [3.96, 5.07, 2.14], "O81": [4.61, 10.36, 11.18], "O83": [1.41, 5.22, 3.81], "O84": [10.12, 3.81, 10.3], "O89": [0.26, 0.23, 3.34], "O90": [11.02, 1.68, 0.58], "O93": [8.26, 5.54, 9.59], "O99": [10.72, 8.42, 3.98], "O102": [6.93, 4.56, 3.4], "O105": [8.67, 7.42, 2.47], "O107": [10.17, 0.74, 8.53], "O109": [11.06, 4.1, 1.77], "O110": [9.33, 5.51, 4.02], "Fe112": [9.17, 4.67, 0.62]}}]}